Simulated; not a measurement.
{"formula": "GdBrF2", "space_group": "R-3m", "property": "orbital make-up of the electronic states", "method": {"name": "r²SCAN+rVV10, with Löwdin's projections of the states", "program": "our DFT code", "known_error": "In our tests on 61 crystals, our DFT code and VASP agreed within 0.05 eV on a centre and 1 point on a share nine times in ten, but another choice of orbitals often changes a share by 10 to 60% of itself, and typically moves a centre by 0.1 eV, or by 0.3 for an early metal's d and 0.7 for a metal's p."}, "notes": ["Our DFT code projects the states on free atoms' orbitals, made orthogonal by Löwdin's method, and our own script averages over energy, so counts and shares are approximate.", "A shell's centre is the mean energy of the middle 80% of its filled states, over all its element's atoms, and its marks are the means around their 10% and 90% points. Its count includes its share of the bonds, so a formally empty shell has one too.", "What a shell has below the lowest energy that is counted, as in the 2s bands of N, O and F, is left out, so its count can be short.", "r²SCAN puts Gd's filled 4f states about 3 eV too high, and its empty ones too low.", "Energies are from the valence-band top, and states are counted down to −12 eV. A shell may have gaps between its marks, so its centre is a mean and needn't be a level. Weight in a distant band can pull a mark far out, and the centre too.", "The shares of the highest filled and the lowest empty state are means over any states that are degenerate with them. Those within 0.3 eV can differ, since a flatter band nearby can outweigh that state.", "The rest of the states lies in shells that aren't named, such as most elements' outer s, or in no orbital, as between the atoms. Most metals' empty p shells aren't projected on, so their neighbours' counts and shares take in part of that weight.", "The d shell of Gd is wide enough to take in part of the neighbours' states, so its weight in the filled states can be too high.", "These states are calculated without spin–orbit coupling, which would split Br 4p and Gd 4f.", "The remaining notes are on the crystal's structure and ground state.", "The gap of a halide in r²SCAN+rVV10 is typically 25 to 35% too narrow, by our tests.", "r²SCAN+rVV10 can choose the wrong magnetic order, or give one to a crystal that really has none."], "caution": "The crystal's structure or ground state is in some doubt; see the notes after the results.", "values": {"filled_shells": {"Gd 5d": {"electrons_per_atom": 1.1, "centre_eV": -3.7, "lower_mark_eV": -5.8, "upper_mark_eV": -0.5}, "Gd 4f": {"electrons_per_atom": 7.1, "centre_eV": -3.44, "lower_mark_eV": -4.0, "upper_mark_eV": -3.1}, "Br 4p": {"electrons_per_atom": 5.4, "centre_eV": -0.89, "lower_mark_eV": -1.8, "upper_mark_eV": -0.3}, "F 2p": {"electrons_per_atom": 5.5, "centre_eV": -4.38, "lower_mark_eV": -5.8, "upper_mark_eV": -3.0}}, "shares_within_0.3_eV_of_the_valence_band_top_percent": {"Br 4p": 89, "Gd 5d": 5, "F 2p": 4, "Gd 4f": 1, "the rest": 2}, "shares_within_0.3_eV_of_the_conduction_band_bottom_percent": {"Gd 4f": 98}, "shares_of_the_highest_filled_state_percent": {"Br 4p": 90, "Gd 5d": 5, "F 2p": 3, "Gd 4f": 1, "the rest": 1}, "shares_of_the_lowest_empty_state_percent": {"Gd 4f": 98, "Gd 5d": 1, "the rest": 1}, "other_spins_edge_below_the_valence_band_top_eV": 0.04, "other_spins_edge_above_the_conduction_band_bottom_eV": 1.71, "top_and_bottom_have_opposite_spins": true}, "structure": {"cell": {"a": 3.989, "c": 31.385}, "sites": [["Gd", "6c", 0, 0, 0.1125], ["Br", "6c", 0, 0, 0.2833], ["F", "6c", 0, 0, 0.1856], ["F", "6c", 0, 0, 0.4511]], "relaxed_in": "r²SCAN+rVV10", "starting_structure": "a calculated one, made by putting other elements into a structure from the Materials Project or the Crystallography Open Database and relaxing it with the learned potential PET-OMat"}, "ground_state": {"method": "r²SCAN+rVV10", "program": "our DFT code", "energy_above_hull_meV_per_atom": 0, "magnetic_order": "ferromagnetic", "kind_of_order_is_decided_in_this_method": false}, "notes_on_the_results": {"notes": ["The remaining notes are on the crystal's structure and ground state.", "The magnetic order is undecided, since the lowest states are too close to rank with confidence."]}, "run_times": {"this_property": ["Our DFT code, r²SCAN+rVV10 single point with density of states (8 atoms, 7×7×7 k-mesh, 16×16×16 k-mesh for the density of states, spin-polarised): 95 s on 16 vCPUs (Intel Xeon)."]}}